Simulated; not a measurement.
{"formula": "ScPdAgZn", "space_group": "F-43m", "property": "optical response and colour of a metal", "method": {"name": "r²SCAN", "program": "dft", "known_error": "In our tests on 21 metals, its reflectance near 633 nm missed the measured one by 4 percentage points in the median, but by 19 to 28 in copper, TiN and AuAl₂, and in an earlier test by 38 in VN."}, "notes": ["The spectrum is that of independent particles, without local fields or spin–orbit coupling. The free electrons' damping isn't calculated, but taken as 0.1 eV. The transitions between bands are smeared by 0.1 eV, and their lifetimes, which would smooth peaks and dips, are left out.", "A reflectance is a flat surface's at normal incidence, and the colour is that of its mirror reflection in daylight. They and ε are means over polarisations. The film is free-standing and has that mean ε, and the sunlight is AM1.5G. The sphere is far smaller than the wavelength, and a value for a range is a mean over photon energy. The dip is the lowest clear local minimum from 390 to 750 nm, and its place is only rough.", "r²SCAN puts the filled d bands of Ag too high, so any transitions from them begin too low, in a true metal by some tenths of an eV.", "The lowest plasmon is taken as the first energy at which ε₁ rises through zero with an ε₂ under 2, or under 5 if that zero is sharp. The strongest peak of energy loss can lie far higher."], "structure": {"cell": {"a": 6.422}, "sites": [["Sc", "4a", 0, 0, 0], ["Pd", "4c", 0.25, 0.25, 0.25], ["Ag", "4d", 0.75, 0.75, 0.75], ["Zn", "4b", 0.5, 0.5, 0.5]], "relaxed_in": "r²SCAN", "starting_structure": "a calculated one from the Open Quantum Materials Database"}, "values": {"unscreened_plasma_energy_of_free_electrons_eV": 6.04, "lowest_plasmon_eV": 2.13, "interband_onset_eV": null, "width_of_clear_window_above_plasmon_eV": 0.0, "reflectance_percent": {"450 nm": 34, "550 nm": 33, "633 nm": 67, "650 nm": 73}, "permittivity_at_633_nm": {"ε1": -5.2, "ε2": 3.4}, "dip_in_reflectance": {"wavelength_nm": 570, "reflectance_percent": 27}, "interband_ε2": {"0.5 eV": 92, "0.75 eV": 49, "1 eV": 26, "1.25 eV": 10, "1.5 eV": 5.6, "2 eV": 2.8, "3 eV": 11, "5 eV": 7.1}, "plasmonic_quality_−ε1/ε2_at_633_nm": 1.5, "colour_CIELAB": {"L*": 67, "a*": 16, "b*": 4, "C*": 17}, "sunlight_absorbed_by_an_opaque_piece_percent": 33, "daylight_through_a_10_nm_film_percent": 56, "absorption_of_a_small_sphere_in_water_um2_per_um3": {"400 to 700 nm": 28, "700 to 1350 nm": 3.4}, "mean_interband_ε2_from_800_to_2500_nm": 33}, "ground_state": {"method": "r²SCAN", "program": "dft", "energy_above_hull_meV_per_atom": 62, "magnetic_order": "none"}, "notes_on_the_results": {"notes": ["With the transitions between bands, the lowest plasmon lies at 2.13 eV, where the mean ε₁ rises through zero and ε₂, with the free electrons' part, is 4.1. With such a loss a zero counts only if its width is under a fifth of its energy, and this one's width is 0.31 eV.", "Up to 8 eV, the mean ε₂ of the transitions between bands has local peaks of 90 at 0.5 eV, 14 at 3.8 eV, 9.3 at 5.6 eV and 5.2 at 7.7 eV. It is already over 1 at 0.3 eV, the lowest energy that is looked at, so no onset is given. It is over 1 at the plasmon, so no clear window, in which it would stay under 1, opens there.", "Between 0.5 and 5 eV, a small sphere of it in water absorbs with its most prominent peak at 2.02 eV, where its cross-section for each volume is 67 μm² per μm³ and ε is −3.5 + 3.2i. The sphere's plasmon needs ε₁ near −3.5 and a small ε₂."]}, "run_times": {"this_property": ["r²SCAN single point with independent-particle optics (4 atoms, 1,024 k-points, 62 bands, k·p interpolation between the k-points): 34 s on 4 vCPUs (AMD EPYC)."]}}